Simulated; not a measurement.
{"material": "ZrO2 with La on 12.5% of the cation sites and compensating vacancies on 3.12% of the O sites, as a (111) film at 0% biaxial strain", "series": ["ZrO2 with 2n La on cation sites and n anion vacancies, in a cell of 32 formula units, as a (111) film at 0% strain: the number n changes", "Fluorite oxides with 4 La on cation sites and 2 anion vacancies, in a cell of 32 formula units, as a (111) film at 0% strain: the host changes", "ZrO2 with 4 X on cation sites and 2 anion vacancies, in a cell of 32 formula units, as a (111) film at 0% strain: the element X changes", "ZrO2 with 4 La on cation sites and 2 anion vacancies, in a cell of 32 formula units, as a (111) film: the strain changes"], "method": "Plane-wave PAW DFT in our DFT code, with static nuclei, in a neutral periodic cell of 32 formula units, Zr28La4O62. Structures were searched with the learned potential PET-MAD, which also proposed the steps, and relaxed on r²SCAN+rVV10's forces at the k-point (¼, ¼, ¼). Values in r²SCAN, PBEsol and LDA are each relaxed again in that functional, on its own lattice, and HSE06's are single points on the r²SCAN+rVV10 structures. Energies, gaps and charges are taken on four k-points that include Γ, after a search for lower electronic states, which also tries spin in the main method, and in the others if the gap is narrow. A gap is between the last filled and the first empty level there, a defect's included. The smooth cutoff is centred at 570 eV, or 510 eV in HSE06. The film is a bulk cell with no surfaces, whose plane is held at this strain from the same composition's stress-free polar phase (positive is tensile). It can stretch and shear out of that plane. The polar phase's long axis is a, its polar and spacer layers alternate along b, and its polar axis is c. Space groups are those of the pure oxides. The starting state was tested for a plateau by relaxing its atoms further, towards 0.001 eV/Å, and then its cell if they moved, and any fall of over 0.5 meV per formula unit was kept. The reversed states and any minimum on a route weren't tested so. The cations are in one fixed quasi-random arrangement. Coordinations are Hoppe's effective ones, with their weighted bond lengths. The dopants' and vacancies' sites aren't searched again in the reversed state, so it can differ in energy. Uniform reversal is a climbing elastic band on which the rows of anions along c are held in step, as is the ions' net shift along a and b. The atoms are otherwise free. A barrier is its top over the starting state. That top wasn't tested for a second unstable direction, so a lower way may lie beside it. The polarisation is half the charge that a reversal moves along c, by Berry phases. Those phases, and the images' and the reversed state's energies, are at (¼, ¼, ¼). The steepest slope is the field along c at which the band's own path would run downhill throughout. Nothing is relaxed in a field, so it only estimates the intrinsic coercive field. Real films switch by nuclei and moving walls, at lower fields.", "known_errors": ["The checks against measurements give mean differences, for r²SCAN+rVV10 unless another method is named. Our marks were set beforehand. A value's is in brackets, and changes between compositions or stresses have to be within 50% of their size, with 80% going the right way.", "The polarisation by the tetragonal route, against spontaneous ones inferred from Y-doped HfO2 films: 12% off on 3 values (mark 20%). This met our marks.", "That polarisation, against √3 times the remanent one of (111) HfO2 films with Ce, Y or Zr: 2.1 times as large on 5 values (mark 20%); the changes are 46% off; 2 of 2 go the right way. This missed our marks. A remanent value counts only the part of a film that is polar and switches.", "The steepest slope of a uniform reversal's energy against its polarisation, on the route where it's least, against the coercive fields along c of (111) HfO2 films with Ce, Y or Zr: 7.7 times as large on 5 values (mark 50%). This missed our marks. Films switch by nuclei and moving walls.", "Barriers have no measured values. Other dopants weren't checked, nor the effects of vacancies or strain.", "VASP's r²SCAN+rVV10 differs by 4% on 22 barriers (of 74 meV per formula unit on average).", "In undoped crystals, on 24 barriers (of 106 meV per formula unit on average), the differences from the RPA are 5% for r²SCAN+rVV10, 7% for r²SCAN, 5% for PBEsol, 9% for LDA and 12% for HSE06.", "The free path is searched twice, the second time harder, and the lower sound one is kept. ", "Our DFT code warns that the Berry phases' mesh is coarse, but 2×2×4 k-points changed 15 polarisations by 0.3% at most.", "Another quasi-random arrangement of the dopants changed 48 uniform barriers by 11% on average, and 37 meV per formula unit at most."], "doubts": ["Some of these results are doubtful; see the notes after them."], "starting_state": {"r²SCAN+rVV10": {"a_b_c_A": [5.271, 5.144, 5.201], "angles_deg": [89.9, 90.0, 90.0], "volume_per_cation_site_A3": 35.25, "by_element": {"La": {"coordination": 7.3, "bond_A": 2.43, "bader_charge_e": 2.15}, "Zr": {"coordination": 6.5, "bond_A": 2.146, "bader_charge_e": 2.68}, "O": {"coordination": 3.3, "bond_A": 2.162, "bader_charge_e": -1.35}}, "mean_anion_shifts_from_fluorite_A": {"tetragonal_along_a": 0.259, "polar_along_c": 0.178, "antipolar_along_c": 0.166}, "mean_stress_in_the_plane_GPa": 0.4}, "gap_eV": {"r²SCAN+rVV10": 4.04, "HSE06": 5.16}}, "uniform_reversal": {"by the tetragonal structure": {"motion": "The threefold oxygens go back through their fluorite sites, and the same layers end polar.", "no_band_to_a_reversed_state": "In r²SCAN+rVV10 the reversed state relaxed to a structure nearer to the tetragonal phase. It ended 0.30 Å rms from the pure tetragonal phase, with 2 atoms over 0.7 Å from its sites, and 21% of the way to the polar phase.", "r²SCAN+rVV10": {"tetragonal_minimum": "a distorted one, in which only 29% of the Hf and Zr that could have eight bonds keep them", "anions'_mean_travel_against_the_cations_A": 0.149, "effective_charge_of_an_anion_over_that_travel_e": -2.02, "images": {"charge_switched_uC_per_cm2": [0.0, 3.5, 8.3, 13.1, 18.5, 22.7, 26.5], "energy_meV_per_formula_unit": [0.0, 3.5, 7.3, 4.1, -3.2, -13.6, -20.6], "largest_force_left_eV_per_A": 0.04}}, "top": {"r²SCAN+rVV10": {"a_b_c_A": [5.263, 5.153, 5.192], "angles_deg": [89.9, 90.2, 90.0], "volume_per_cation_site_A3": 35.19, "by_element": {"La": {"coordination": 7.4, "bond_A": 2.426, "bader_charge_e": 2.15}, "Zr": {"coordination": 6.4, "bond_A": 2.146, "bader_charge_e": 2.68}, "O": {"coordination": 3.2, "bond_A": 2.162, "bader_charge_e": -1.35}}, "mean_anion_shifts_from_fluorite_A": {"tetragonal_along_a": 0.238, "polar_along_c": 0.124, "antipolar_along_c": 0.099}, "mean_stress_in_the_plane_GPa": 0.5}, "gap_eV": {"r²SCAN+rVV10": 4.22, "HSE06": 5.33}}}, "with the layers changing roles": {"motion": "The spacer layers turn polar as the polar ones turn into spacers. Halfway is the Pbcn structure, or the tetragonal one where the antipolar shift vanishes.", "no_band_to_a_reversed_state": "In r²SCAN+rVV10 the reversed state relaxed to a structure nearer to the tetragonal phase. It ended 0.28 Å rms from the pure tetragonal phase, with 2 atoms over 0.7 Å from its sites, and 20% of the way to the polar phase."}, "across the cation planes": {"motion": "The threefold oxygens go on through a plane of cations, by the Pbcm structure. That moves charge the opposite way to the other two routes.", "no_band_to_a_reversed_state": "In r²SCAN+rVV10 the reversed state relaxed to a structure nearer to the tetragonal phase. It ended 0.38 Å rms from the pure tetragonal phase, with 6 atoms over 0.7 Å from its sites, and 35% of the way to the polar phase."}}, "notes_on_the_results": {"doubts": ["The cell that is listed as the polar phase is strongly distorted, and lies 39% of the way to the tetragonal phase. The other energies count from it.", "In LDA, the polar phase relaxed to a structure nearer to the cubic phase. It ended 0.27 Å rms from the pure cubic phase, with 1 atom over 0.7 Å from its sites, and 14% of the way to the polar phase."]}, "run_times": ["tighter r²SCAN+rVV10 relaxations of the phases in our DFT code, 6 runs (94 atoms): 48 to 91 s each on 8 vCPUs (AMD EPYC, AMD EPYC 9755, Intel Xeon).", "one route's r²SCAN+rVV10 relaxations and elastic bands in our DFT code, with starts and steps from PET-MAD, 3 runs (94 atoms): 439 to 1,037 s each on 8 vCPUs (AMD EPYC 9755).", "r²SCAN+rVV10 single points in our DFT code, with a search for lower electronic states and Bader charges (94 atoms): 1,113 s on 8 vCPUs (Intel Xeon).", "the phases, bands and saddle relaxed again in r²SCAN, in our DFT code, with steps from PET-MAD, 2 runs (94 atoms): 85 to 338 s each on 8 vCPUs (AMD EPYC, AMD EPYC 9755).", "tighter r²SCAN relaxations of the phases in our DFT code, 2 runs (94 atoms): 59 to 359 s each on 8 vCPUs (AMD EPYC 9755, Intel Xeon).", "r²SCAN single points in our DFT code, with a search for lower electronic states (94 atoms): 443 s on 8 vCPUs (Intel Xeon).", "the phases, bands and saddle relaxed again in PBEsol, in our DFT code, with steps from PET-MAD, 2 runs (94 atoms): 70 to 215 s each on 8 vCPUs (AMD EPYC, AMD EPYC 9755).", "tighter PBEsol relaxations of the phases in our DFT code, 2 runs (94 atoms): 44 to 185 s each on 8 vCPUs (AMD EPYC 9755, Intel Xeon).", "PBEsol single points in our DFT code, with a search for lower electronic states (94 atoms): 100 s on 8 vCPUs (Intel Xeon).", "the phases, bands and saddle relaxed again in LDA, in our DFT code, with steps from PET-MAD, 2 runs (94 atoms): 74 to 353 s each on 8 vCPUs (AMD EPYC, AMD EPYC 9755).", "tighter LDA relaxations of the phases in our DFT code, 2 runs (94 atoms): 42 to 57 s each on 8 vCPUs (AMD EPYC 9755, Intel Xeon).", "LDA single points in our DFT code, with a search for lower electronic states (94 atoms): 70 s on 8 vCPUs (AMD EPYC).", "HSE06 single points in our DFT code, with a search for lower electronic states, 2 runs (94 atoms): 40 to 78 s each on one H100.", "r²SCAN+rVV10 single points in our DFT code, with a search for lower electronic states and Berry phases (94 atoms): 405 s on 8 vCPUs (AMD EPYC 9755)."]}